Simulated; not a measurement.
{"formula": "MgTiO3", "space_group": "R-3", "property": "the elastic constants, and the bulk, shear and Young's moduli", "method": {"name": "small strains, starting from the crystal as relaxed in r²SCAN+D3", "program": "our DFT code", "run_in": "r²SCAN+D3", "as_run": ["Our DFT code strained the relaxed crystal, in r²SCAN+D3."], "in_general": "The cell is strained slightly along each independent direction, its atoms are relaxed, and the elastic constants are read from the stresses, in the ground state's own method and magnetic order. The moduli are Hill's means for a dense polycrystal at 0 K. They say how a perfect crystal gives at first, and nothing of when it yields or breaks. Our DFT code, VASP or ABINIT gives the forces and stresses, and our own scripts fit the constants to them. Outside our DFT code they also relax the atoms, and they correct VASP's stress for its cutoff."}, "notes": ["Our DFT code strained the relaxed crystal, in r²SCAN+D3."], "structure": {"cell": {"a": 5.038, "c": 13.812}, "sites": [["Mg", "6c", 0, 0, 0.1454], ["Ti", "6c", 0, 0, 0.356], ["O", "18f", 0.0181, 0.3714, 0.9198]], "relaxed_in": "r²SCAN+D3", "starting_structure": "a measured one from the Crystallography Open Database"}, "values": {"bulk_modulus_in_GPa": 184, "shear_modulus_in_GPa": 98, "Young's_modulus_in_GPa": 249}, "notes_on_the_results": {"notes": ["Elastic constants in GPa (atoms relaxed under strains of about 1%, x along a and y in the plane of a and b): C₁₁ = 352, C₁₂ = 150, C₁₃ = 95.6, C₃₃ = 288, C₄₄ = 89.4, C₁₄ = 15.0, C₁₅ = 5.8.", "A polycrystal, by Hill's mean: bulk modulus 184 GPa, shear modulus 97.5 GPa, Young's modulus 249 GPa, Poisson's ratio 0.27."]}, "run_times": {"this_calculation": ["Our DFT code, r²SCAN+D3 relaxation in a fixed cell for the elastic constants, 4 runs (10 atoms, 6×6×6 k-mesh): from 17 s to 32 s (both of those: 5 steps) on 16 vCPUs (AMD EPYC), summing to 91 s."]}}